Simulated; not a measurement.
{"case": "Fe as an interstitial at the interface of SiO₂ on Si(001), model with a dimer", "method": "The results below are calculated by density functional theory, and not measured. Each follows the name of its functional. The learned potential PET-MAD relaxed 237 starting structures. From its lowest, the roomiest holes and displacements of the best, r²SCAN in our DFT code (PAW, 500 eV, Gaussian smearing of 0.1 eV) relaxed 41 to 0.02 eV/Å on a shifted 3×3 k-mesh, and gave the listed sites' values on 6×6. The slab has a dipole correction. Its two ends are held, at the distance that PET-MAD's relaxation or else the clean cell gave, unless r²SCAN's stress across it was over 0.3 GPa and so reset that. HSE06, also in our DFT code, ran on the whole cell at r²SCAN's structures. Its value is its difference from r²SCAN on 3×3, added to r²SCAN's. Taking that on 2×2 instead moves the energies and shifts that are given by up to 0.01 eV. For the lower density, only each region's lowest site, and any undistorted rival of a distorted one, were relaxed again by r²SCAN in a wider cell, with spin where they had it and values on 3×3. The meshes leave a change of under about 0.03 eV between the densities unresolved. A site has spin only where a moment is given, but HSE06 also allows it on the others that have no wide gap. Nothing has spin–orbit coupling.", "check_against_measurements": "This method failed its check against measurements: at Si/SiO₂, r²SCAN missed six segregation energies from silicon's interior by 0.46 eV (root mean square), binding all five donors and acceptors 0.4 to 0.5 eV too weakly, and HSE06 did no better. Four energies that involve the oxide's interior put the dopant 2.5 to 4.6 eV too high there, and five potential steps missed measured changes in the band offset, mostly at unknown densities of dopant, by 1.06 eV, against 0.64 eV for guessing no change. No measurement tested the offsets themselves, which site is lowest, or any interface but SiO₂ on Si and on SiC.", "numerical_checks": "In 13 cases at insulators, r²SCAN single points in VASP came within 0.06 eV of our DFT code's for one segregation energy each and any shift, and a finer k-mesh moved those by up to 0.03 eV. A longer search found one lower site for that energy, of N by 0.18 eV, and a form of Se in Si that only a dense sheet can take.", "limits": "This is one ordered interface at 0 K, with one dopant atom in each cell. It has no steps, dislocations, vacancies, clusters or second phases, which can dominate a real sample, and nothing tests whether so much of the dopant would dissolve.", "interface": "Calculated figures here are r²SCAN's, unless another method is named. The slab has 29 Å of Si(001), at r²SCAN's lattice constant (a = 5.444 Å), under 14 Å of SiO₂. The oxide is one small network of SiO₄ tetrahedra, of about 2.2 g/cm³ on average, which stands in for the glass but repeats with the cell. The middle of its widest cage is about 2.9 Å from the nearest atom. No bond dangles, and hydrogen closes both outer faces. The cell has four Si atoms that bond both to O and to the semiconductor, with which they are counted. They lie in one plane, and of them two have one O neighbour and two have two O neighbours. One O atom bridges two of them. Two of them form a dimer. It is from 288 networks that were annealed by switching bonds under a model of springs. Of the denser ones with this bonding, the learned potential PET-MAD picked and annealed four of low energy, and r²SCAN's energies chose among those. A real interface has many local structures, and this is only one. It was relaxed in r²SCAN with its top free, and its outer atoms at both ends are held from then on. Two dozen coolings of 3 ps with PET-MAD, which began at 700 to 1900 K, all returned to it.", "definitions": "The segregation energy is that of the cell with Fe on the lowest site found at the interface, less that with it on the lowest found in one side's interior, both as an interstitial. It is negative where the dopant prefers the interface, which reaches from about 3.9 Å under the boundary to 4.0 Å over it. The boundary is the height at which Si, below, meets SiO₂. The energies in sites count from that lowest site at the interface. Every cell is neutral and has one dopant, so in an interior too the dopants form a sheet. Its carriers can pass to the other side, 1 to 2 nm away, so that reference isn't a bulk crystal's at a set Fermi level. The shift, or potential step, is the rise that the dopant gives to the bands of SiO₂ against those of Si, from the electrostatic potential at each side's deep atoms. Fe was also tried in place of O or Si, with DFT only where the potential put that near the lowest. Sites that replace different atoms are compared at the chemical potentials that the crystals Si and SiO₂ set, which is the oxygen-poor limit, with silica or germania in the quartz form.", "warnings": ["Some of these results are doubtful; see the notes after them."], "dopant_density_in_1e14_per_cm2": 1.69, "segregation_energy_eV": {"from the interior of Si": {"r2SCAN": 0.09, "HSE06": 0.23}, "from the interior of SiO₂": {"r2SCAN": null, "HSE06": null}}, "potential_step_eV": {"r2SCAN": -0.13, "HSE06": -0.09}, "lowest_site_at_the_interface": {"relaxed_in": "r2SCAN", "place": "the interface", "sort": "as an interstitial", "height_over_the_boundary_A": -2.1, "neighbours": "7 Si at 2.19 to 2.71 Å", "moment_muB": {"r2SCAN": 2.0}}, "partition_energy_eV": {"inside SiO₂ less inside Si": {"r2SCAN": null, "HSE06": null}}, "at_a_lower_density_in_r2SCAN": {"dopant_density_in_1e14_per_cm2": 0.84, "segregation_energy_eV": {"from the interior of Si": 0.12, "from the interior of SiO₂": null}, "potential_step_eV": -0.07, "neighbours_at_the_interface": "7 Si at 2.19 to 2.71 Å"}, "sites": [{"relaxed_in": "r2SCAN", "place": "the interior of Si", "sort": "as an interstitial", "height_over_the_boundary_A": -14.1, "neighbours": "10 Si at 2.39 to 2.73 Å", "moment_muB": {"r2SCAN": 2.0}, "counts_as_the_interface": false, "energy_eV": {"r2SCAN": -0.08}}, {"relaxed_in": "r2SCAN", "place": "the interior of Si", "sort": "as an interstitial", "height_over_the_boundary_A": -12.8, "neighbours": "10 Si at 2.38 to 2.74 Å", "moment_muB": {"r2SCAN": 2.0}, "counts_as_the_interface": false, "energy_eV": {"r2SCAN": -0.09, "HSE06": -0.23}}, {"relaxed_in": "r2SCAN", "place": "the interface", "sort": "as an interstitial", "height_over_the_boundary_A": -3.4, "neighbours": "8 Si at 2.32 to 2.77 Å", "moment_muB": {"r2SCAN": 2.0}, "counts_as_the_interface": true, "energy_eV": {"r2SCAN": 0.11}, "potential_step_eV": {"r2SCAN": -0.08}}, {"relaxed_in": "r2SCAN", "place": "the interface", "sort": "as an interstitial", "height_over_the_boundary_A": -3.4, "neighbours": "9 Si at 2.31 to 2.75 Å", "moment_muB": {"r2SCAN": 2.0}, "counts_as_the_interface": true, "energy_eV": {"r2SCAN": 0.09}, "potential_step_eV": {"r2SCAN": -0.07}}, {"relaxed_in": "r2SCAN", "place": "the interface", "sort": "as an interstitial", "height_over_the_boundary_A": -3.3, "neighbours": "10 Si at 2.36 to 2.83 Å", "moment_muB": {"r2SCAN": 2.0}, "counts_as_the_interface": true, "energy_eV": {"r2SCAN": 0.01, "HSE06": -0.14}, "potential_step_eV": {"r2SCAN": -0.03, "HSE06": -0.03}}, {"relaxed_in": "r2SCAN", "place": "the interface", "sort": "as an interstitial", "height_over_the_boundary_A": -2.1, "neighbours": "7 Si at 2.19 to 2.71 Å", "moment_muB": {"r2SCAN": 2.0}, "counts_as_the_interface": true, "energy_eV": {"r2SCAN": 0.0, "HSE06": 0.0}, "potential_step_eV": {"r2SCAN": -0.13, "HSE06": -0.09}}, {"relaxed_in": "r2SCAN", "place": "the interior of SiO₂", "sort": "in place of O", "height_over_the_boundary_A": 6.1, "neighbours": "1 O at 2.17 Å and 2 Si at 2.25 Å", "replaces_atom": 130, "moved_off_that_site_A": 1.2, "moment_muB": {"r2SCAN": 2.1}, "counts_as_the_interface": false, "energy_eV": {"r2SCAN": 1.97}, "raises_the_upper_ends_levels_against_the_lowers_by_eV": {"r2SCAN": 0.45}}, {"relaxed_in": "r2SCAN", "place": "the interior of SiO₂", "sort": "as an interstitial", "height_over_the_boundary_A": 7.2, "neighbours": "3 O at 2.30 to 2.77 Å", "moment_muB": {"r2SCAN": 4.2}, "counts_as_the_interface": false, "energy_eV": {"r2SCAN": 2.85}, "raises_the_upper_ends_levels_against_the_lowers_by_eV": {"r2SCAN": -1.0}}, {"relaxed_in": "r2SCAN", "place": "the interior of SiO₂", "sort": "as an interstitial", "height_over_the_boundary_A": 8.3, "neighbours": "1 O at 2.29 Å", "moment_muB": {"r2SCAN": 4.1}, "counts_as_the_interface": false, "energy_eV": {"r2SCAN": 2.89}, "raises_the_upper_ends_levels_against_the_lowers_by_eV": {"r2SCAN": -1.07}}], "change_in_an_electrons_potential_energy": {"about": "In r²SCAN, with the dopant on that lowest site: the median over the other atoms in slices of 4 Å, against the deep atoms of Si.", "height_over_the_boundary_A": [-29, -26, -22, -18, -14, -10, -6, -2, 2, 6, 10, 13], "eV": [0.0, 0.0, 0.0, 0.0, 0.0, 0.0, -0.02, -0.08, -0.12, -0.13, -0.13, -0.13]}, "why_null": ["For r²SCAN's segregation energy from SiO₂, HSE06's segregation energy from SiO₂, r²SCAN's partition energy, HSE06's partition energy and the lower density's energy from SiO₂: inside SiO₂ the dopant trades charge with Si, so that its energy there is largely that of charging the slab, and depends on its depth."], "structures": {"about": "Cartesian positions in Å, both relaxed in r²SCAN. The doped one has the lowest site at the interface, and began from PET-MAD's relaxed structure. Atoms count from 1.", "cell": [[7.6995, 0.0, 0.0], [0.0, 7.6995, 0.0], [0.0, 0.0, 58.105]], "boundary_z": 36.54, "held_atoms": [81, 82, 83, 84, 85, 86, 87, 88, 89, 90, 91, 92, 93, 94, 95, 96, 98, 99, 109, 112, 116, 117, 118, 119, 120, 128, 148, 150, 154, 157], "clean": ["Si 3.830 1.263 35.809", "Si 3.922 6.500 35.862", "Si 7.615 1.590 35.903", "Si 0.097 6.150 36.073", "Si 5.727 1.867 34.569", "Si 5.851 5.806 34.713", "Si 1.895 1.874 34.628", "Si 1.983 5.842 34.683", "Si 5.769 3.874 33.346", "Si 5.833 7.651 33.209", "Si 1.900 7.689 33.209", "Si 1.948 3.868 33.367", "Si 3.854 3.864 31.965", "Si 3.865 7.675 31.903", "Si 0.016 7.686 31.830", "Si 0.014 3.861 31.989", "Si 3.871 1.935 30.589", "Si 3.849 5.754 30.554", "Si 0.018 1.961 30.566", "Si 0.008 5.734 30.543", "Si 5.786 1.942 29.212", "Si 5.777 5.752 29.196", "Si 1.948 1.938 29.214", "Si 1.933 5.751 29.187", "Si 5.779 3.843 27.824", "Si 5.786 0.001 27.861", "Si 1.934 0.001 27.857", "Si 1.942 3.838 27.823", "Si 3.860 3.843 26.462", "Si 3.860 0.000 26.494", "Si 0.009 0.000 26.492", "Si 0.010 3.842 26.474", "Si 3.859 1.914 25.115", "Si 3.860 5.779 25.120", "Si 0.007 1.916 25.118", "Si 0.010 5.775 25.125", "Si 5.783 1.917 23.755", "Si 5.785 5.775 23.761", "Si 1.932 1.917 23.757", "Si 1.933 5.776 23.761", "Si 5.782 3.848 22.401", "Si 5.784 7.695 22.393", "Si 1.931 7.696 22.394", "Si 1.932 3.848 22.402", "Si 3.857 3.848 21.040", "Si 3.857 7.696 21.035", "Si 0.007 7.696 21.033", "Si 0.007 3.848 21.040", "Si 3.856 1.923 19.677", "Si 3.856 5.771 19.675", "Si 0.006 1.924 19.676", "Si 0.006 5.770 19.675", "Si 5.780 1.924 18.315", "Si 5.780 5.772 18.315", "Si 1.931 1.924 18.315", "Si 1.931 5.772 18.314", "Si 5.779 3.848 16.953", "Si 5.779 7.698 16.955", "Si 1.930 7.698 16.955", "Si 1.930 3.848 16.953", "Si 3.854 3.848 15.593", "Si 3.854 7.698 15.594", "Si 0.004 7.698 15.594", "Si 0.004 3.848 15.593", "Si 3.853 1.923 14.232", "Si 3.853 5.774 14.233", "Si 0.003 1.923 14.233", "Si 0.003 5.774 14.233", "Si 5.778 1.924 12.872", "Si 5.778 5.774 12.872", "Si 1.928 1.924 12.872", "Si 1.928 5.774 12.872", "Si 5.777 3.849 11.512", "Si 5.777 7.699 11.512", "Si 1.927 7.699 11.512", "Si 1.927 3.849 11.512", "Si 3.851 3.850 10.153", "Si 3.851 7.699 10.153", "Si 0.002 7.699 10.153", "Si 0.002 3.850 10.153", "Si 3.850 1.925 8.796", "Si 3.850 5.775 8.796", "Si 0.000 1.925 8.796", "Si 0.000 5.775 8.796", "Si 5.775 1.925 7.435", "Si 5.775 5.775 7.435", "Si 1.925 1.925 7.435", "Si 1.925 5.775 7.435", "H 5.775 0.771 6.500", "H 5.775 3.079 6.500", "H 5.775 6.929 6.500", "H 5.775 4.621 6.500", "H 1.925 3.079 6.500", "H 1.925 0.771 6.500", "H 1.925 4.621 6.500", "H 1.925 6.929 6.500", "Si 1.109 3.950 45.165", "Si 5.437 2.076 50.558", "Si 6.949 4.697 50.034", "Si 6.083 6.039 40.873", "Si 1.454 1.525 43.105", "Si 0.910 3.079 47.998", "Si 0.794 5.236 39.064", "Si 4.507 4.910 42.997", "Si 0.337 2.248 38.774", "Si 6.511 1.343 41.305", "Si 6.026 1.675 47.496", "Si 2.618 6.668 44.415", "Si 4.145 6.074 49.707", "Si 3.233 1.539 38.738", "Si 3.758 6.263 38.941", "Si 2.687 3.305 50.398", "Si 4.495 6.831 46.813", "Si 5.667 4.126 45.659", "Si 3.756 2.657 41.415", "H 1.689 3.427 51.462", "H 5.934 0.977 51.385", "H 3.866 7.063 50.750", "H 0.195 5.395 50.906", "O 5.722 5.689 49.702", "O 1.626 0.108 43.859", "O 2.267 5.815 39.336", "O 0.057 1.557 42.300", "O 5.256 5.469 46.432", "O 1.645 3.619 46.664", "O 5.381 2.872 46.626", "O 0.824 3.659 39.358", "O 6.391 3.371 50.792", "O 7.639 1.843 47.582", "O 3.809 6.324 43.363", "O 2.680 1.639 42.053", "O 7.213 4.153 45.229", "O 4.766 4.022 44.323", "O 5.286 2.279 41.771", "O 5.909 5.144 42.211", "O 3.597 2.680 39.808", "O 7.659 0.040 36.420", "O 3.922 0.153 39.166", "O 1.478 2.738 44.167", "O 6.929 1.640 39.766", "O 3.807 1.986 37.297", "O 3.997 5.891 37.389", "O 3.793 6.695 48.260", "O 3.478 4.116 42.036", "O 7.508 5.894 40.150", "O 7.686 4.257 48.649", "O 0.274 5.459 37.543", "O 3.237 4.766 49.974", "O 4.905 5.593 39.848", "O 2.010 2.610 49.087", "O 5.631 0.280 46.811", "O 3.315 7.191 45.774", "O 7.456 2.463 37.278", "O 3.904 2.405 50.969", "O 5.945 7.550 41.372", "O 1.779 5.318 44.667", "O 5.423 1.689 48.990", "O 1.633 1.280 38.684"], "doped": ["Si 3.811 1.704 35.749", "Si 3.920 6.065 35.808", "Si 7.618 1.606 35.807", "Si 0.095 6.156 35.955", "Si 5.732 1.956 34.483", "Si 5.863 5.736 34.600", "Si 1.872 1.965 34.512", "Si 1.970 5.770 34.574", "Si 5.810 3.878 33.154", "Si 5.826 7.670 33.129", "Si 1.887 7.700 33.120", "Si 1.900 3.882 33.165", "Si 3.852 3.877 31.832", "Si 3.859 7.697 31.761", "Si 0.004 7.701 31.728", "Si 0.008 3.873 31.771", "Si 3.864 1.954 30.458", "Si 3.846 5.768 30.430", "Si 0.010 1.953 30.409", "Si 0.000 5.770 30.387", "Si 5.772 1.943 29.067", "Si 5.762 5.779 29.053", "Si 1.949 1.940 29.071", "Si 1.936 5.779 29.050", "Si 5.775 3.857 27.691", "Si 5.770 0.014 27.705", "Si 1.938 0.014 27.704", "Si 1.933 3.854 27.693", "Si 3.854 3.856 26.328", "Si 3.854 0.012 26.333", "Si 0.004 0.012 26.349", "Si 0.005 3.856 26.336", "Si 3.853 1.932 24.968", "Si 3.854 5.785 24.973", "Si 0.003 1.931 24.977", "Si 0.005 5.786 24.982", "Si 5.779 1.931 23.611", "Si 5.781 5.784 23.616", "Si 1.926 1.931 23.612", "Si 1.927 5.784 23.615", "Si 5.779 3.858 22.253", "Si 5.779 7.706 22.250", "Si 1.927 7.706 22.250", "Si 1.926 3.858 22.253", "Si 3.853 3.857 20.892", "Si 3.853 7.705 20.890", "Si 0.003 7.705 20.888", "Si 0.003 3.857 20.889", "Si 3.852 1.932 19.529", "Si 3.852 5.780 19.528", "Si 0.003 1.931 19.527", "Si 0.002 5.780 19.526", "Si 5.777 1.930 18.166", "Si 5.776 5.779 18.165", "Si 1.928 1.930 18.166", "Si 1.928 5.779 18.165", "Si 5.776 3.854 16.804", "Si 5.776 7.704 16.804", "Si 1.927 7.704 16.804", "Si 1.927 3.854 16.804", "Si 3.852 3.853 15.442", "Si 3.852 7.703 15.442", "Si 0.002 7.703 15.443", "Si 0.002 3.853 15.442", "Si 3.851 1.928 14.080", "Si 3.851 5.778 14.081", "Si 0.001 1.928 14.081", "Si 0.002 5.778 14.081", "Si 5.776 1.927 12.719", "Si 5.776 5.777 12.719", "Si 1.926 1.927 12.719", "Si 1.926 5.777 12.719", "Si 5.776 3.852 11.358", "Si 5.776 7.701 11.358", "Si 1.926 7.701 11.358", "Si 1.926 3.852 11.358", "Si 3.851 3.850 9.998", "Si 3.851 7.700 9.998", "Si 0.001 7.700 9.998", "Si 0.001 3.850 9.998", "Si 3.850 1.925 8.639", "Si 3.850 5.775 8.639", "Si 0.000 1.925 8.639", "Si 0.000 5.775 8.639", "Si 5.775 1.925 7.278", "Si 5.775 5.775 7.278", "Si 1.925 1.925 7.278", "Si 1.925 5.775 7.278", "H 5.775 0.771 6.343", "H 5.775 3.079 6.343", "H 5.775 6.929 6.343", "H 5.775 4.621 6.343", "H 1.925 3.079 6.343", "H 1.925 0.771 6.343", "H 1.925 4.621 6.343", "H 1.925 6.929 6.343", "Si 1.114 3.932 45.167", "Si 5.437 2.076 50.558", "Si 6.949 4.697 50.034", "Si 6.046 6.048 40.822", "Si 1.482 1.499 43.117", "Si 0.909 3.077 48.000", "Si 0.774 5.267 38.958", "Si 4.506 4.918 42.980", "Si 0.379 2.273 38.704", "Si 6.564 1.372 41.264", "Si 6.024 1.673 47.495", "Si 2.615 6.651 44.415", "Si 4.145 6.074 49.707", "Si 3.247 1.558 38.683", "Si 3.722 6.256 38.864", "Si 2.687 3.305 50.398", "Si 4.503 6.823 46.815", "Si 5.674 4.126 45.658", "Si 3.804 2.613 41.452", "H 1.689 3.427 51.462", "H 5.934 0.977 51.385", "H 3.866 7.063 50.750", "H 0.195 5.395 50.906", "O 5.722 5.689 49.702", "O 1.603 0.086 43.887", "O 2.196 5.957 39.266", "O 0.123 1.534 42.251", "O 5.271 5.461 46.449", "O 1.651 3.609 46.667", "O 5.378 2.864 46.614", "O 0.941 3.690 39.206", "O 6.391 3.371 50.792", "O 7.636 1.843 47.582", "O 3.786 6.324 43.336", "O 2.759 1.587 42.125", "O 7.221 4.142 45.232", "O 4.781 4.048 44.316", "O 5.349 2.286 41.800", "O 5.897 5.189 42.187", "O 3.634 2.584 39.851", "O 7.675 0.048 36.290", "O 3.987 0.147 38.877", "O 1.476 2.718 44.171", "O 6.966 1.751 39.741", "O 3.759 2.217 37.298", "O 3.984 5.662 37.383", "O 3.793 6.694 48.260", "O 3.494 4.082 42.037", "O 7.428 5.813 40.048", "O 7.686 4.256 48.649", "O 0.245 5.487 37.442", "O 3.237 4.766 49.974", "O 4.800 5.626 39.874", "O 2.010 2.610 49.087", "O 5.633 0.276 46.812", "O 3.329 7.169 45.766", "O 7.477 2.439 37.212", "O 3.904 2.405 50.969", "O 5.983 7.582 41.261", "O 1.790 5.294 44.666", "O 5.423 1.689 48.990", "O 1.652 1.269 38.658", "Fe 3.850 7.710 34.355"]}, "notes_on_the_results": {"warnings": ["HSE06 puts another of the sites 0.14 eV under r²SCAN's lowest, which the main values keep."]}, "run_times": ["r²SCAN relaxation in our DFT code, 55 runs (158 to 316 atoms): 87 to 2,828 s each on 16 vCPUs (AMD EPYC).", "search of the dopant's sites with the learned potential PET-MAD (158 atoms): 506 s on 16 vCPUs (Intel Xeon).", "r²SCAN single point in our DFT code, 12 runs (2 to 316 atoms): 4 to 253 s each on 16 vCPUs (AMD EPYC, Intel Xeon).", "r²SCAN single point in our DFT code, 11 runs (158 to 317 atoms): 270 to 752 s each on 32 vCPUs (AMD EPYC).", "HSE06 single point in our DFT code, 5 runs (158 to 159 atoms): 99 to 329 s each on 16 vCPUs (AMD EPYC).", "HSE06 single point in our DFT code, 3 runs (159 atoms): 285 to 389 s each on 32 vCPUs (AMD EPYC).", "r²SCAN relaxation in our DFT code, 2 runs (317 atoms): 262 to 307 s each on 32 vCPUs (AMD EPYC).", "r²SCAN band edges of a bulk crystal in our DFT code, 2 runs (2 atoms): 4 to 5 s each on 16 vCPUs (AMD EPYC).", "HSE06 band edges of a bulk crystal in our DFT code (2 atoms): 6 s on 16 vCPUs (AMD EPYC)."]}